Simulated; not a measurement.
{"formula": "K2Si2O5", "space_group": "Cc", "property": "relaxed structure and ground state", "method": {"name": "r²SCANh", "program": "dft", "in_general": "The crystal is relaxed with density functional theory in a plane-wave PAW code, using r²SCANh, a hybrid of r²SCAN with a tenth of exact exchange, with spin. DFT starts from a learned potential's guess (PET-MAD or PET-OMat) where that lies near the starting structure, and from the starting structure too where the guess goes far. A few collinear magnetic orders are tried wherever a moment survives, and the relaxation keeps the starting symmetry unless such an order lowers it. All this is at 0 K, for perfectly ordered crystals, without zero-point energy, spin–orbit coupling, a Hubbard U or long-range dispersion forces. Here r²SCAN relaxes each crystal first and searches its magnetic orders. r²SCANh then relaxes it again on a coarser k-mesh, and its energy is corrected to the usual mesh by the change that r²SCAN shows between the two. That leaves an error of about 2 meV per atom in an insulator, and up to 20 in a metal. Where both functionals give a crystal no moments and a gap of over 0.15 eV, and r²SCAN shows that the coarser mesh displaces its structure, that is corrected in the same way."}, "values": {"volume_Å3_per_atom": 15.26, "density_g_per_cm3": 2.59, "formation_energy_eV_per_atom": -2.752, "band_gap_eV": 5.96, "least_direct_gap_eV": 5.96, "magnetic_order": "none"}, "structure": {"cell": {"a": 16.434, "b": 11.242, "c": 9.946, "beta": 116.24}, "sites": [["K", "4a", 0, 0.0151, 0], ["K", "4a", 0.0224, 0.2362, 0.7622], ["K", "4a", 0.0615, 0.4764, 0.943], ["K", "4a", 0.1589, 0.2233, 0.6009], ["K", "4a", 0.3112, 0.2321, -0.0039], ["K", "4a", 0.3634, 0.2415, 0.4075], ["Si", "4a", 0.1049, 0.2712, 0.2153], ["Si", "4a", 0.2012, 0.027, 0.3534], ["Si", "4a", 0.2206, 0.4839, 0.802], ["Si", "4a", 0.3289, 0.0173, 0.6996], ["Si", "4a", 0.3416, 0.4823, 0.6428], ["Si", "4a", 0.4464, 0.2526, 0.8024], ["O", "4a", 0.0407, 0.2971, 0.3016], ["O", "4a", 0.0473, 0.2434, 0.0451], ["O", "4a", 0.1204, 0.0577, 0.7623], ["O", "4a", 0.1617, 0.3803, 0.818], ["O", "4a", 0.1658, 0.3916, 0.2404], ["O", "4a", 0.1794, 0.1704, 0.3189], ["O", "4a", 0.2383, 0.0155, 0.5364], ["O", "4a", 0.2557, 0.4419, 0.6765], ["O", "4a", 0.2907, 0.0039, 0.8266], ["O", "4a", 0.3085, 0.4821, 0.4601], ["O", "4a", 0.3658, 0.1551, 0.7132], ["O", "4a", 0.3823, 0.3964, 0.2198], ["O", "4a", 0.4005, 0.0822, 0.2232], ["O", "4a", 0.4149, 0.3712, 0.6945], ["O", "4a", 0.4646, 0.2766, 0.9682]], "relaxed_in": "r²SCANh", "starting_structure": "a measured one from the Crystallography Open Database", "before_relaxation": {"space_group": "Cc", "cell": {"a": 16.322, "b": 11.243, "c": 9.919, "beta": 115.97}, "sites": [["K", "4a", 0, 0.0149, 0], ["K", "4a", 0.0161, 0.2396, 0.7638], ["K", "4a", 0.0547, 0.4792, 0.95], ["K", "4a", 0.1553, 0.2254, 0.6055], ["K", "4a", 0.3037, 0.2333, 0.0013], ["K", "4a", 0.3578, 0.2432, 0.4129], ["Si", "4a", 0.1009, 0.27, 0.2184], ["Si", "4a", 0.1951, 0.0246, 0.3571], ["Si", "4a", 0.2157, 0.486, 0.8062], ["Si", "4a", 0.3231, 0.0186, 0.7031], ["Si", "4a", 0.3374, 0.4822, 0.6475], ["Si", "4a", 0.4413, 0.2522, 0.8048], ["O", "4a", 0.0373, 0.2969, 0.3052], ["O", "4a", 0.0428, 0.2431, 0.0485], ["O", "4a", 0.1147, 0.0592, 0.7687], ["O", "4a", 0.1551, 0.384, 0.8209], ["O", "4a", 0.1637, 0.3885, 0.2445], ["O", "4a", 0.1739, 0.1672, 0.3204], ["O", "4a", 0.2318, 0.0157, 0.5409], ["O", "4a", 0.2513, 0.4411, 0.6821], ["O", "4a", 0.2847, 0.0087, 0.8315], ["O", "4a", 0.3049, 0.4824, 0.4651], ["O", "4a", 0.3608, 0.1557, 0.713], ["O", "4a", 0.3781, 0.3965, 0.2247], ["O", "4a", 0.3949, 0.0816, 0.2278], ["O", "4a", 0.411, 0.3718, 0.6987], ["O", "4a", 0.4587, 0.2742, 0.9705]]}}, "measured": ["Measured at 150 K: a = 16.322 Å, b = 11.243 Å, c = 9.919 Å and β = 115.97° (Acta Crystallographica B, 1998; COD 2003026). The relaxed volume is 0.7% larger. In the measured cell, the relaxed fractional coordinates put every atom within 0.11 Å of its measured place."], "notes_on_the_results": {"notes": ["Relaxed K₂Si₂O₅: space group Cc, 54 atoms in the primitive cell, 15.26 Å³ per atom, 2.59 g/cm³", "Neighbours: K1 has 7 O at 2.61 to 3.17 Å [4 more O at 3.68 to 3.79 Å]. K2 has 6 O at 2.57 to 2.76 Å [KO₆ octahedron, angles 82 to 103°]. K3 has 6 O at 2.66 to 3.14 Å and 1 K at 3.15 Å [1 more O at 3.50 Å]. K4 has 8 O at 2.71 to 3.17 Å [1 more O at 3.39 Å]. K5 has 7 O at 2.68 to 3.23 Å [1 more O at 3.42 Å]. K6 has 9 O at 2.67 to 3.37 Å [2 more O at 3.73 to 3.83 Å]. Si1, Si2, Si3, Si4, Si5 and Si6 have 4 O at 1.56 to 1.66 Å [SiO₄ tetrahedron, angles 100 to 118°]. O1, O6, O7, O8, O9 and O11 have 2 Si at 1.64 to 1.66 Å (133 to 148° apart) and 2 K at 2.84 to 3.17 Å. O2, O4, O12, O13 and O15 have 1 Si at 1.56 to 1.57 Å and 4 K at 2.62 to 2.87 Å. O3 has 1 Si at 1.56 Å and 3 K (1 at 2.57, 1 at 2.61 and 1 at 2.71 Å). O5 has 2 Si at 1.63 and 1.64 Å (165° apart) and 2 K at 2.85 and 3.37 Å. O10 and O14 have 2 Si at 1.64 to 1.65 Å (141 to 142° apart) and 3 K at 2.97 to 3.23 Å. The shortest Si–Si distance is 3.04 Å and K–Si 3.37 Å.", "Formation energy: −2.752 eV per atom, from bcc K (space group Im-3m), Si (space group Fd-3m) and O₂ molecules.", "Magnetism: no moments.", "r²SCAN had relaxed the crystal to 15.32 Å³ per atom.", "Band gap (r²SCANh): 5.96 eV, direct, at Γ. On this structure r²SCAN's gap is 5.11 eV, and direct."]}, "run_times": {"this_calculation": ["The learned potential PET-MAD, first guess at the structure, which DFT may not use (54 atoms): 21 s on 4 vCPUs (AMD EPYC).", "r²SCAN single point, 3 runs (54 atoms): from 24 s (4 k-points) to 60 s (48 k-points) on 4 vCPUs (AMD EPYC), summing to 2.1 min.", "r²SCAN single point (54 atoms, 48 k-points): 1.7 min on 16 vCPUs (Intel Xeon).", "r²SCAN relaxation (54 atoms, 12 k-points, 6 steps): 76 s on 4 vCPUs (Intel Xeon 6975P-C).", "r²SCANh relaxation (54 atoms, 4 k-points, 5 steps): 59 s on 16 vCPUs (AMD EPYC).", "r²SCAN single point with band energies, 2 runs (54 atoms, 12 k-points): 17 s (bands at 5 k-points) and 3.9 min (bands at 58 k-points) on 16 vCPUs (Intel Xeon).", "r²SCANh single point (54 atoms, 9 k-points): 22 s on 32 vCPUs (AMD EPYC).", "Together these used 2.3 vCPU-hours."]}}